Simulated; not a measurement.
{"material": "amorphous SiO₂/largely crystalline HfO₂ with an oxide layer of 50% Rb and 50% Ta", "family": "dipole layers between amorphous silica and largely crystalline hafnia", "design": {"dopant": "Rb", "codopant": "Ta", "share": 50}, "added_cations_1e14_per_cm2": {"Rb": 3.63, "Ta": 3.63}, "method": "Learned potentials made this structure. NEP89 quenched the two films, and PET-MAD relaxed them, and then, with every mass set to 25 u, melted the middle of the stack at 5000 K, held it at 3200 K for 4.5 ps, cooled it to 1400 K in 9 ps and then to 100 K, and relaxed it. r²SCAN at 500 eV (PAW, Γ point, dipole correction) then relaxed it for up to 12 steps, towards 0.12 eV/Å. Atoms tagged 0 stayed where the potentials put them, and those tagged 2 moved as one body. The undoped stacks' and crystalline oxides' values were calculated beforehand in the DFT code, with the same PAW files. A threshold shift is the vacuum step of a blank, which is the same stack with a layer of HfO₂, less this stack's.", "check_against_measurements": "This method missed its check: for six elements, differences between mean shifts were 0.32 V off, where 0.25 was allowed and predicting no change gives 0.44. That supports a large change's direction, and not its size. The other quantities are unchecked. No measured shift was compared for Rb.", "limits": "There is no silicon channel, gate metal or fixed charge, and the layer was put at the interface by hand. The potentials have no explicit long-range electrostatics. PET-MAD's energies favour large dipoles more than r²SCAN's do, so it probably exaggerates differences between layers. The slab's free faces can set its gap. The melt's height is fixed by an assumed volume for each oxide, which the added thickness mostly repeats.", "note": "This is one small glass. Its step scatters from glass to glass by 0.6 to 1.2 V, depending on the layer, so only the mean of many is a prediction. A state's shares are as the DFT code divides it among the atoms, and another division would give other shares.", "zero_of_the_shifts": "The blank only adds HfO₂ to HfO₂, which should shift nothing, yet its vacuum step lies 0.26 ± 0.05 V from that of the stack with no layer, for an unknown cause. So the zero of these shifts is unsure by about that much, and those from the blank were mostly more negative than the measured ones.", "threshold_shift_of_all_cells_V": {"mean": -1.18, "standard_error": 0.084, "cells": 128, "mean_from_the_stack_with_no_layer": -0.916}, "r2SCAN": {"vacuum_step_hafnia_less_silica_eV": 0.241, "slab_gap_eV": 3.743, "highest_filled_state_shares": {"O": 0.94, "Si": 0.0, "Hf": 0.06, "Ta": 0.0, "Rb": 0.0}, "lowest_empty_state_shares": {"O": 0.7, "Si": 0.26, "Hf": 0.0, "Ta": 0.01, "Rb": 0.03}, "threshold_shift_V": -1.918, "largest_force_left_eV_per_angstrom": 0.099, "dopants": {"Rb": {"effective_coordination_number": 5.51, "oxygen_bond_angstrom": 2.921, "share_of_its_oxygens_on_Si": 0.5, "share_of_its_oxygens_on_Hf": 0.44}, "Ta": {"effective_coordination_number": 4.42, "oxygen_bond_angstrom": 1.911, "share_of_its_oxygens_on_Si": 0.21, "share_of_its_oxygens_on_Hf": 0.68}}, "Si_O_Si_bridges": 44, "oxygens_on_one_Si": 8, "O_O_bonds": 0}, "structure_from_the_learned_potentials": {"cell_angstrom": [10.5, 10.5, 30.0], "elements": "O O O O Si O O Si Si Si O O Si O O O O Si Si O O O O O Si Si O Si O O O O O Si Si Si O Si Si Si Si O O O O O O Si O O O O O O O O O O Si Si Si O O Si O O Si O O O Si O O O Hf O O Hf O O O Hf O O Hf O Hf Hf O O O O Hf Hf Hf O O O Hf Hf O O O O O O O Hf Hf Hf Hf O O Hf Hf O O O O Hf O O Hf Hf O Hf O Hf O O O Hf O O O O O O Hf O O O O O O O Ta O Rb O Rb O Ta O O O Ta O Rb Ta O Rb O O", "tags": "01001011111001110110111010011010100000000111001001101010000100000110111021211212122221222112111221122222221111111222111112112112121212122222121111111111111111111111", "positions_angstrom": [[6.782, 2.084, 7.658], [7.951, 8.429, 10.913], [2.41, 1.189, 8.456], [6.141, 0.869, 5.419], [1.796, 4.801, 12.563], [6.708, 7.78, 6.687], [5.825, 7.428, 12.086], [10.364, 2.019, 11.071], [0.055, 5.05, 10.002], [6.916, 8.686, 12.216], [3.097, 3.818, 12.501], [4.824, 8.987, 5.54], [7.979, 6.825, 7.105], [5.089, 2.112, 12.168], [4.581, 6.172, 10.064], [1.375, 5.246, 11.031], [10.348, 5.186, 8.34], [2.383, 0.486, 9.916], [8.334, 7.135, 10.0], [9.706, 1.882, 8.061], [1.358, 1.396, 10.813], [7.657, 8.657, 13.586], [9.624, 6.287, 10.548], [5.014, 4.557, 7.856], [5.243, 0.764, 11.234], [10.426, 5.354, 6.725], [1.465, 5.712, 6.273], [10.457, 2.647, 13.958], [2.029, 9.434, 9.561], [2.702, 5.34, 8.551], [10.141, 3.513, 10.435], [10.083, 3.88, 6.169], [9.927, 1.884, 12.615], [9.359, 0.531, 8.895], [7.016, 2.098, 6.046], [4.957, 0.007, 6.147], [5.346, 5.989, 5.597], [6.513, 0.741, 8.516], [1.21, 9.049, 8.179], [5.143, 7.518, 6.207], [9.977, 2.309, 6.514], [7.142, 6.044, 10.273], [9.746, 9.394, 17.402], [9.181, 3.026, 14.894], [9.336, 6.486, 6.23], [7.905, 10.429, 8.534], [3.744, 0.385, 10.78], [2.366, 6.455, 7.424], [0.948, 1.643, 6.18], [5.972, 10.053, 12.007], [6.11, 1.215, 9.978], [7.331, 5.355, 7.294], [0.548, 4.011, 13.25], [8.602, 1.874, 5.706], [4.142, 3.595, 10.135], [1.222, 7.476, 7.969], [6.362, 3.542, 5.645], [3.753, 7.246, 7.07], [2.174, 0.802, 6.86], [5.78, 6.136, 11.141], [5.979, 4.816, 6.575], [10.334, 9.829, 8.454], [5.356, 10.391, 7.744], [4.13, 4.898, 9.172], [1.809, 9.721, 6.831], [2.156, 5.903, 13.71], [4.486, 3.565, 11.731], [3.577, 0.885, 6.039], [9.347, 0.944, 10.43], [5.578, 4.758, 12.024], [0.256, 8.164, 17.484], [8.545, 7.534, 8.425], [7.606, 5.676, 22.755], [7.746, 1.947, 18.552], [2.354, 6.796, 23.051], [2.309, 7.229, 20.875], [4.352, 2.112, 18.827], [9.356, 1.544, 23.053], [7.51, 9.826, 18.805], [7.604, 8.203, 22.563], [7.371, 6.995, 18.846], [4.104, 4.212, 24.151], [4.096, 2.955, 22.568], [5.855, 8.168, 24.514], [2.354, 1.547, 23.053], [1.409, 8.203, 18.738], [5.856, 6.794, 23.046], [4.104, 9.461, 24.149], [2.357, 5.362, 24.581], [5.694, 0.878, 17.09], [9.194, 6.946, 20.858], [0.602, 8.202, 22.565], [7.586, 8.351, 20.373], [2.64, 0.945, 19.397], [1.505, 2.095, 16.615], [5.858, 5.36, 24.575], [0.603, 2.953, 22.57], [5.72, 7.006, 20.885], [5.904, 0.529, 19.109], [5.856, 1.544, 23.051], [9.356, 2.917, 24.523], [2.352, 8.169, 24.521], [5.855, 0.108, 24.578], [2.356, 0.11, 24.579], [4.104, 0.43, 22.759], [7.604, 2.952, 22.567], [7.034, 4.606, 19.732], [9.026, 5.688, 19.27], [7.707, 2.914, 20.464], [0.575, 3.156, 20.418], [4.176, 8.503, 20.513], [4.088, 9.936, 18.857], [0.761, 0.128, 19.401], [0.605, 9.458, 24.15], [7.606, 9.457, 24.148], [9.356, 0.107, 24.58], [3.805, 5.061, 19.751], [9.356, 9.444, 20.444], [4.063, 7.492, 18.645], [9.312, 0.329, 18.833], [0.75, 4.98, 19.529], [7.606, 0.428, 22.761], [2.319, 6.082, 19.111], [5.545, 5.759, 19.111], [9.354, 8.166, 24.517], [0.845, 8.938, 20.622], [2.408, 0.25, 17.184], [7.607, 4.21, 24.148], [6.158, 1.664, 20.81], [9.354, 5.36, 24.577], [5.871, 9.543, 20.643], [0.606, 4.209, 24.154], [2.209, 2.023, 20.996], [5.854, 2.92, 24.519], [1.474, 2.522, 18.608], [0.606, 0.426, 22.76], [0.607, 5.674, 22.761], [2.354, 2.919, 24.525], [9.357, 6.793, 23.048], [4.096, 8.204, 22.565], [9.464, 1.716, 20.641], [4.104, 5.678, 22.76], [3.461, 2.617, 16.091], [9.91, 1.6, 17.144], [1.022, 3.995, 15.988], [10.261, 6.501, 15.198], [1.352, 5.755, 15.512], [8.799, 4.398, 17.564], [7.105, 8.43, 16.357], [5.299, 4.549, 17.528], [8.231, 5.541, 13.668], [1.409, 8.362, 16.296], [3.095, 8.876, 17.307], [10.044, 6.795, 17.88], [9.306, 4.181, 20.665], [0.962, 1.624, 14.687], [5.007, 2.706, 17.102], [6.715, 2.929, 16.044], [4.177, 0.433, 14.427], [8.459, 2.853, 16.72], [4.242, 8.73, 15.997], [10.21, 9.45, 14.189], [2.393, 6.148, 17.057], [2.613, 9.851, 20.874]]}, "structure_after_r2SCAN": {"cell_angstrom": [10.5, 10.5, 30.0], "elements": "O O O O Si O O Si Si Si O O Si O O O O Si Si O O O O O Si Si O Si O O O O O Si Si Si O Si Si Si Si O O O O O O Si O O O O O O O O O O Si Si Si O O Si O O Si O O O Si O O O Hf O O Hf O O O Hf O O Hf O Hf Hf O O O O Hf Hf Hf O O O Hf Hf O O O O O O O Hf Hf Hf Hf O O Hf Hf O O O O Hf O O Hf Hf O Hf O Hf O O O Hf O O O O O O Hf O O O O O O O Ta O Rb O Rb O Ta O O O Ta O Rb Ta O Rb O O", "tags": "01001011111001110110111010011010100000000111001001101010000100000110111021211212122221222112111221122222221111111222111112112112121212122222121111111111111111111111", "positions_angstrom": [[6.782, 2.084, 7.658], [7.956, 8.461, 10.88], [2.41, 1.189, 8.456], [6.141, 0.869, 5.419], [1.837, 4.947, 12.488], [6.708, 7.78, 6.687], [5.886, 7.431, 12.09], [10.364, 2.076, 11.06], [0.088, 5.094, 9.994], [6.93, 8.732, 12.184], [3.076, 3.859, 12.477], [4.824, 8.987, 5.54], [7.979, 6.825, 7.105], [5.082, 2.147, 12.14], [4.613, 6.173, 10.048], [1.449, 5.334, 10.93], [10.348, 5.186, 8.34], [2.372, 0.494, 9.922], [8.348, 7.145, 10.008], [9.706, 1.882, 8.061], [1.344, 1.386, 10.828], [7.695, 8.804, 13.538], [9.664, 6.336, 10.522], [5.014, 4.557, 7.856], [5.234, 0.788, 11.226], [10.426, 5.354, 6.725], [1.465, 5.712, 6.273], [10.372, 2.969, 13.882], [2.028, 9.438, 9.558], [2.702, 5.34, 8.551], [10.202, 3.547, 10.387], [10.083, 3.88, 6.169], [9.914, 2.041, 12.602], [9.359, 0.531, 8.895], [7.016, 2.098, 6.046], [4.957, 0.007, 6.147], [5.346, 5.989, 5.597], [6.513, 0.741, 8.516], [1.21, 9.049, 8.179], [5.143, 7.518, 6.207], [9.977, 2.309, 6.514], [7.162, 6.053, 10.25], [9.751, 10.097, 17.331], [9.1, 3.419, 14.768], [9.336, 6.486, 6.23], [7.905, 10.429, 8.534], [3.729, 0.411, 10.781], [2.366, 6.455, 7.424], [0.948, 1.643, 6.18], [5.956, 10.059, 11.948], [6.087, 1.234, 9.958], [7.331, 5.355, 7.294], [0.52, 4.256, 13.113], [8.602, 1.874, 5.706], [4.126, 3.595, 10.122], [1.222, 7.476, 7.969], [6.362, 3.542, 5.645], [3.753, 7.246, 7.07], [2.174, 0.802, 6.86], [5.815, 6.143, 11.139], [5.979, 4.816, 6.575], [10.334, 9.829, 8.454], [5.356, 10.391, 7.744], [4.13, 4.898, 9.172], [1.809, 9.721, 6.831], [2.277, 6.101, 13.535], [4.475, 3.601, 11.72], [3.577, 0.885, 6.039], [9.359, 0.974, 10.426], [5.573, 4.775, 12.011], [0.277, 8.878, 17.317], [8.545, 7.534, 8.425], [7.646, 6.442, 22.614], [7.754, 2.688, 18.436], [2.394, 7.561, 22.911], [2.352, 7.95, 20.722], [4.354, 2.861, 18.695], [9.396, 2.309, 22.912], [7.518, 10.578, 18.703], [7.644, 8.968, 22.422], [7.403, 7.749, 18.666], [4.144, 4.977, 24.011], [4.136, 3.721, 22.428], [5.895, 8.934, 24.374], [2.394, 2.312, 22.912], [1.405, 8.872, 18.587], [5.896, 7.56, 22.906], [4.144, 10.226, 24.009], [2.397, 6.127, 24.441], [5.71, 1.625, 16.981], [9.257, 7.701, 20.652], [0.641, 8.967, 22.425], [7.603, 9.093, 20.229], [2.647, 1.655, 19.306], [1.46, 2.735, 16.558], [5.898, 6.126, 24.434], [0.643, 3.718, 22.43], [5.764, 7.755, 20.718], [5.907, 1.284, 19.015], [5.896, 2.31, 22.911], [9.395, 3.682, 24.382], [2.392, 8.934, 24.38], [5.895, 0.874, 24.437], [2.396, 0.876, 24.438], [4.144, 1.195, 22.619], [7.644, 3.718, 22.427], [7.059, 5.342, 19.555], [9.056, 6.437, 19.071], [7.738, 3.678, 20.344], [0.606, 3.921, 20.297], [4.199, 9.236, 20.386], [4.111, 10.662, 18.742], [0.79, 0.814, 19.266], [0.644, 10.223, 24.009], [7.645, 10.222, 24.008], [9.396, 0.872, 24.439], [3.853, 5.805, 19.601], [9.368, 10.198, 20.358], [4.07, 8.228, 18.476], [9.336, 1.047, 18.753], [0.79, 5.724, 19.358], [7.646, 1.193, 22.62], [2.365, 6.807, 18.947], [5.585, 6.496, 18.944], [9.394, 8.931, 24.377], [0.856, 9.629, 20.477], [2.451, 0.978, 17.094], [7.646, 4.976, 24.007], [6.182, 2.434, 20.677], [9.394, 6.125, 24.436], [5.887, 10.294, 20.528], [0.646, 4.974, 24.014], [2.24, 2.767, 20.863], [5.894, 3.685, 24.379], [1.464, 3.23, 18.514], [0.646, 1.191, 22.619], [0.647, 6.44, 22.62], [2.394, 3.685, 24.384], [9.397, 7.559, 22.907], [4.136, 8.97, 22.425], [9.503, 2.48, 20.499], [4.144, 6.444, 22.62], [3.416, 3.354, 15.966], [9.919, 2.29, 17.096], [0.9, 4.576, 15.878], [10.456, 7.118, 14.9], [1.437, 6.246, 15.332], [8.79, 5.111, 17.332], [7.053, 9.489, 16.189], [5.301, 5.298, 17.346], [7.838, 6.149, 14.508], [1.43, 9.149, 16.161], [3.108, 9.598, 17.185], [10.051, 7.488, 17.606], [9.331, 4.947, 20.479], [0.937, 2.066, 14.676], [4.975, 3.441, 16.966], [6.701, 3.665, 15.916], [3.633, 1.091, 14.287], [8.419, 3.49, 16.647], [4.238, 9.488, 15.851], [10.284, 9.724, 13.825], [2.406, 6.81, 16.856], [2.622, 10.562, 20.749]]}, "run_times": ["melt and quench of 2 cells with the learned potential PET-MAD, 64 runs (164 atoms): 2,657 to 6,683 s each on 4 vCPUs (AMD EPYC, Intel Xeon).", "r²SCAN relaxation, 128 runs (164 atoms): 102 to 1,099 s each on 16 vCPUs (AMD EPYC, Intel Xeon).", "HSE06 single point, 4 runs (164 atoms): 450 to 1,037 s each on 16 vCPUs (AMD EPYC, Intel Xeon)."]}